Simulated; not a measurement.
{"property": "hyperfine couplings of a paramagnetic defect, as ESR and ENDOR would see them", "host": "wurtzite GaN", "formula": "GaN", "defect": "Mn on a site of Ga next to an interstitial H", "symbol": "Mn_Ga–H_i", "charge": 1, "spin_S": "2", "method": "Every coupling is calculated by DFT, and not measured, in the plane-wave PAW program VASP 6.6.1 (a patched build), with the tensors as in Szász, Hornos, Marsman and Gali (Phys. Rev. B 88, 075202). Each is under its method's name: the screened hybrid HSE06; DD-PBE0, an unscreened hybrid with a share of 1/ε∞ = 0.184 of exact exchange (with ε∞ from r²SCAN in our DFT code); the meta-GGA r²SCAN; or the GGA PBEsol. With less exact exchange a trapped carrier tends to spread further. The cell has 156 sites, on r²SCAN's lattice from our DFT code, with the Γ point alone, a cutoff of 405 eV and the PAW files Ga_d_GW, H, Mn_pv and N. The starting structure and the spin came from an earlier search over sites, shapes and spins, in r²SCAN and HSE06 in our DFT code. HSE06 relaxed it at that spin, aiming at forces under 0.05 eV/Å. Each method was then made self-consistent at that one structure and spin, from HSE06's orbitals. To show the one k-point's error, which is probably smaller in the hybrids, PBEsol was also run on a 2×2×2 Monkhorst–Pack mesh. The contact term includes VASP's perturbative term for the core's polarisation at Mn and N, which VASP finds with a GGA's potential in every method. It leaves out the frozen core's polarisation at Ga. No zero-field splitting is given, since this method can't give one for spins on heavier atoms or on separate anions. The calculation is scalar-relativistic, with no spin–orbit coupling, and so has no g shift and no orbital term. It has no vibrations either. Nuclear spins, moments and abundances are from EasySpin's table, after Stone (IAEA INDC(NDS)-0658 and 0650).", "lab_check": "For transition-metal guests' own nuclei, the method missed its check against 28 measured couplings: HSE06's median error in a coupling's size was 39%, with 8 within 30%. DD-PBE0's was 39%, r²SCAN's 51% and PBEsol's 48%. Even the 16 d³ and d⁵ ions of V to Fe, which have little orbital moment, were all too small in size in HSE06, by 30 to 57%. The 5 d⁷ and d⁸ ions of Co, Ni and Cu, whose orbital term is left out, were all too large, by 15 to 216%. For nuclei other than transition-metal guests' own, the method passed its check against 73 measured couplings of 45 centres: HSE06's median error in a coupling's size was 7%, with 65 within 30%. DD-PBE0's was 7%, r²SCAN's 10% and PBEsol's 19%. HSE06's median error in 16 measured quadrupole couplings' sizes was 8%, and 58 of 71 centres had the point group of their source's model. Signs weren't checked, and many of the measured values were read from abstracts or from others' tables. Another 8 measured centres have no finished calculation.", "known_error": "In tests in HSE06 on a few centres, the largest coupling of the atom with the most spin changed by up to 7% in a cell twice as large (5 centres, in SiC, AlN, Si₃N₄ and HfO₂), by up to 3% with a higher cutoff and finer grids (9 centres), and by under 1% when relaxed further (10). In the first two of those tests, weaker couplings changed by up to 11% and 6%. All of those were at the Γ point. For five more centres in smaller cells of InGaZnO₄, In₂O₃ and ZnO, three of them at a mean-value point, the higher cutoff and finer grids changed none by over 4%. In narrower gaps the spin reaches further, and the errors are larger: for Se⁺ in Si, in PBEsol, 512 sites on a mesh changed the nearest Si's coupling by about 20%, and a weaker one by over a factor of two. Each PAW file was tested on a few small radicals or free ions, against all-electron X2C in PySCF in the same functional, with the coupling's operator by our own code. Each isotope below has VASP's error in a for the worst test with s-like spin, and for the worst with pure p or d spin, whose a comes from polarisation alone, where there was such a test. Those errors are percentages of the all-electron HSE06 value, and a positive one lies on the side away from zero. With p or d spin, much of r²SCAN's and PBEsol's difference from HSE06 in a is this error in the core's treatment, so b and the atoms' spins compare the functionals more fairly. The field gradients weren't tested in that way. Quadrupole couplings of B, Zn, Ga, Ge and In may be somewhat off. Searching 61 defects again, with three times the random moves, found a lower state at 7 of their 183 stable charges (4%).", "definitions": "Couplings are for H = S·A·I, with the state's whole spin S, and include the sign of the isotope's magnetic moment. The isotropic part a is the contact term. The axial part b is half of the dipolar principal value of largest size, so an axial tensor has a + 2b along its axis and a − b across it. At g = 2, 28.0 MHz splits a line by 1 mT. Vzz is the electric field gradient's principal value of largest size, and η is |Vxx − Vyy|/|Vzz|. In the methods other than HSE06, b and Vzz are from the principal values whose axes lie nearest to HSE06's. An atom's spin is the net spin, in electrons, of all the space that is nearer to it than to any other atom, so a vacancy's is shared among its neighbours. The parts by angular momentum are those within its PAW sphere, which misses much of a diffuse orbital and can take in some of a neighbour's. Places are in Å from the defect's middle. They and the axes are in the Cartesian frame of the primitive cell below. A small v is a vacancy.", "notes": ["Spin lies in the d shell of Mn. Except in high-spin d⁵ and octahedral d³, the missing orbital term can change its couplings by up to a factor of three, or even their sign."], "structure_in_HSE06": {"in_words": "One Mn lies 0.74 Å from a 4-fold site of Ga, with 4 N at 1.89 to 2.43 Å, 1 H at 1.94 Å and 2 Ga at 2.72 Å. One H lies between the sites, with 1 N at 1.01 Å. Those two atoms are 1.94 Å apart.", "atoms_as_element_x_y_z_spin": ["Mn 0.09 0.05 -0.96 3.71", "H -0.09 -0.05 0.96 0.08", "N -0.01 0.00 1.97 0.04", "N 1.65 -1.01 -0.94 0.02", "N -0.05 1.93 -0.94 0.02", "N -1.56 -0.90 -0.90 -0.05", "Ga -1.65 -0.95 2.44 0.00", "N 0.02 0.01 -3.39 0.07", "Ga 0.00 1.89 2.42 0.00", "Ga 1.64 -0.95 2.42 0.00", "Ga 1.68 -0.98 -2.92 0.01", "Ga -0.01 1.95 -2.92 0.01"]}, "spin_on_all_atoms_by_element": {"HSE06": {"Ga": 0.08, "H": 0.08, "Mn": 3.71, "N": 0.13}, "DD-PBE0": {"Ga": 0.09, "H": 0.09, "Mn": 3.64, "N": 0.19}, "r²SCAN": {"Ga": 0.1, "H": 0.09, "Mn": 3.59, "N": 0.23}, "PBEsol": {"Ga": 0.13, "H": 0.1, "Mn": 3.39, "N": 0.38}, "PBEsol on the mesh": {"Ga": 0.13, "H": 0.1, "Mn": 3.39, "N": 0.38}}, "isotopes": {"⁵⁵Mn": {"I": "5/2", "γ/2π_MHz/T": 10.529, "Q_barn": 0.33, "natural_abundance_percent": 100.0, "tests_on_radicals": {"with pure d spin": {"all_electron_a_in_HSE06_MHz": -291, "VASP's_error_percent": {"HSE06": -9, "r²SCAN": 13, "PBEsol": 0}}}}, "¹H": {"I": "1/2", "γ/2π_MHz/T": 42.577, "natural_abundance_percent": 99.9885, "tests_on_radicals": {"with s-like spin": {"all_electron_a_in_HSE06_MHz": 1440, "VASP's_error_percent": {"HSE06": 0, "r²SCAN": 1, "PBEsol": 0}}}}, "⁶⁹Ga": {"I": "3/2", "γ/2π_MHz/T": 10.248, "Q_barn": 0.171, "natural_abundance_percent": 60.108, "tests_on_radicals": {"with s-like spin": {"all_electron_a_in_HSE06_MHz": 1783, "VASP's_error_percent": {"HSE06": -1, "r²SCAN": -3, "PBEsol": 0}}, "with pure p spin": {"all_electron_a_in_HSE06_MHz": -310, "VASP's_error_percent": {"HSE06": 22, "r²SCAN": 31, "PBEsol": 5}}, "VASP's_error_in_b_in_HSE06_percent": -2}}, "¹⁴N": {"I": "1", "γ/2π_MHz/T": 3.078, "Q_barn": 0.02044, "natural_abundance_percent": 99.632, "tests_on_radicals": {"with s-like spin": {"all_electron_a_in_HSE06_MHz": 127, "VASP's_error_percent": {"HSE06": 2, "r²SCAN": 13, "PBEsol": 5}}, "with pure p spin": {"all_electron_a_in_HSE06_MHz": 26.2, "VASP's_error_percent": {"HSE06": 6, "r²SCAN": 67, "PBEsol": 22}}, "VASP's_error_in_b_in_HSE06_percent": 3}}}, "about_the_shells": "No symmetry was imposed on the runs. The approximate point group has those of the crystal's operations that keep the nearby atoms within 0.07 Å (0.2 Å in a flexible network, if its bonds match), and the main spins and their couplings within 15%, in HSE06 or on a mesh if one was run. Spins and tensors are averaged over it, since the supercell and its k-point often have less symmetry than the defect. Where they split like nuclei by more than that, the group found is too low. A shell is the nuclei of one element that lie about as far from the defect's middle and whose principal values match within about 5% of the largest, by symmetry or by chance. Its values are their mean, and its place, neighbours and axis are those of one of them. Only the defect's own atoms, those with the most spin and the most strongly coupled are given, and none that lies nearly as close to the defect's image in the next cell. The values are for one frozen structure, whose spin can be gathered on fewer atoms than ESR finds. A real centre that hops or tunnels between like distortions shows their average, and one on another of the host's sites may differ.", "approximate_point_group": "Cs", "shells": [{"nucleus": "⁵⁵Mn", "count": 1, "role": "the defect's own and the one with the most spin in HSE06", "place_Å": "0.09 0.05 -0.96", "neighbours": "4 N at 1.89 to 2.43 Å, 1 H at 1.94 Å and 2 Ga at 2.72 Å", "spin_on_each_atom": {"HSE06": 3.709, "DD-PBE0": 3.637, "r²SCAN": 3.587, "PBEsol": 3.388, "PBEsol on the mesh": 3.388}, "spin_in_its_sphere_in_HSE06": {"s": 0.052, "p": 0.042, "d": 3.585}, "isotropic_a_MHz": {"HSE06": 25.2, "DD-PBE0": 30.7, "r²SCAN": 64.0, "PBEsol": 51.5, "PBEsol on the mesh": 48.5}, "core's_part_of_a_in_HSE06_MHz": -228, "axial_b_MHz": {"HSE06": 21.1, "DD-PBE0": 21.4, "r²SCAN": 19.6, "PBEsol": 21.1, "PBEsol on the mesh": 21.3}, "principal_values_in_HSE06_MHz": [67.5, 8.4, -0.17], "axis_of_b_in_HSE06": "0.07 0.04 1.00", "quadrupole_coupling_eQVzz/h_MHz": {"HSE06": -77.8, "DD-PBE0": -77.7, "r²SCAN": -80.0, "PBEsol": -77.6, "PBEsol on the mesh": -77.1}, "η_in_HSE06": 0.53}, {"nucleus": "¹H", "count": 1, "role": "the defect's own", "place_Å": "-0.09 -0.05 0.96", "from_the_nearest_atom_with_the_most_spin_Å": 1.94, "neighbours": "1 N at 1.01 Å and 1 Mn at 1.94 Å", "spin_on_each_atom": {"HSE06": 0.082, "DD-PBE0": 0.086, "r²SCAN": 0.091, "PBEsol": 0.104, "PBEsol on the mesh": 0.103}, "spin_in_its_sphere_in_HSE06": {"s": -0.005, "p": 0.008}, "isotropic_a_MHz": {"HSE06": -5.98, "DD-PBE0": -5.61, "r²SCAN": -5.45, "PBEsol": -3.51, "PBEsol on the mesh": -3.49}, "axial_b_MHz": {"HSE06": 13.2, "DD-PBE0": 13.1, "r²SCAN": 13.3, "PBEsol": 12.7, "PBEsol on the mesh": 12.7}, "principal_values_in_HSE06_MHz": [20.3, -19.2, -19.1], "axis_of_b_in_HSE06": "-0.08 -0.04 1.00"}, {"nucleus": "⁶⁹Ga", "count": 2, "place_Å": "-1.56 -2.75 -0.23", "from_the_nearest_atom_with_the_most_spin_Å": 3.34, "neighbours": "4 N at 1.94 to 1.97 Å", "spin_on_each_atom": {"HSE06": 0.009, "DD-PBE0": 0.01, "r²SCAN": 0.011, "PBEsol": 0.013, "PBEsol on the mesh": 0.013}, "spin_in_its_sphere_in_HSE06": {"s": 0.004, "p": 0.006}, "isotropic_a_MHz": {"HSE06": 21.1, "DD-PBE0": 22.0, "r²SCAN": 25.8, "PBEsol": 27.4, "PBEsol on the mesh": 29.0}, "axial_b_MHz": {"HSE06": 1.19, "DD-PBE0": 1.25, "r²SCAN": 1.29, "PBEsol": 1.46, "PBEsol on the mesh": 1.44}, "principal_values_in_HSE06_MHz": [23.5, 20.0, 19.9], "axis_of_b_in_HSE06": "0.18 0.92 -0.34", "quadrupole_coupling_eQVzz/h_MHz": {"HSE06": 7.23, "DD-PBE0": 7.17, "r²SCAN": 6.86, "PBEsol": 6.92, "PBEsol on the mesh": 6.88}, "η_in_HSE06": 0.53}, {"nucleus": "⁶⁹Ga", "count": 1, "place_Å": "0.01 0.01 -5.41", "from_the_nearest_atom_with_the_most_spin_Å": 4.45, "neighbours": "4 N at 1.94 to 2.02 Å", "spin_on_each_atom": {"HSE06": 0.014, "DD-PBE0": 0.015, "r²SCAN": 0.017, "PBEsol": 0.019, "PBEsol on the mesh": 0.019}, "spin_in_its_sphere_in_HSE06": {"s": 0.004, "p": 0.01, "d": 0.001}, "isotropic_a_MHz": {"HSE06": 18.2, "DD-PBE0": 19.6, "r²SCAN": 24.3, "PBEsol": 26.3, "PBEsol on the mesh": 25.4}, "axial_b_MHz": {"HSE06": 1.88, "DD-PBE0": 2.0, "r²SCAN": 2.21, "PBEsol": 2.41, "PBEsol on the mesh": 2.4}, "principal_values_in_HSE06_MHz": [22.0, 16.3, 16.3], "axis_of_b_in_HSE06": "0.00 0.00 1.00", "quadrupole_coupling_eQVzz/h_MHz": {"HSE06": 18.5, "DD-PBE0": 18.4, "r²SCAN": 18.0, "PBEsol": 18.1, "PBEsol on the mesh": 18.1}, "η_in_HSE06": 0.04}, {"nucleus": "⁶⁹Ga", "count": 2, "place_Å": "1.61 -2.80 -0.22", "from_the_nearest_atom_with_the_most_spin_Å": 3.32, "neighbours": "4 N at 1.93 to 1.95 Å", "spin_on_each_atom": {"HSE06": 0.011, "DD-PBE0": 0.011, "r²SCAN": 0.012, "PBEsol": 0.014, "PBEsol on the mesh": 0.014}, "spin_in_its_sphere_in_HSE06": {"s": 0.004, "p": 0.006, "d": 0.002}, "isotropic_a_MHz": {"HSE06": 17.9, "DD-PBE0": 18.6, "r²SCAN": 21.1, "PBEsol": 22.2, "PBEsol on the mesh": 23.5}, "axial_b_MHz": {"HSE06": 1.24, "DD-PBE0": 1.29, "r²SCAN": 1.32, "PBEsol": 1.42, "PBEsol on the mesh": 1.41}, "principal_values_in_HSE06_MHz": [20.4, 16.9, 16.4], "axis_of_b_in_HSE06": "0.03 0.93 -0.37", "quadrupole_coupling_eQVzz/h_MHz": {"HSE06": -5.58, "DD-PBE0": -5.6, "r²SCAN": -5.5, "PBEsol": -5.64, "PBEsol on the mesh": -5.64}, "η_in_HSE06": 0.89}, {"nucleus": "⁶⁹Ga", "count": 1, "place_Å": "-1.64 -0.94 -2.89", "from_the_nearest_atom_with_the_most_spin_Å": 2.78, "neighbours": "4 N at 1.92 to 1.99 Å", "spin_on_each_atom": {"HSE06": 0.004, "DD-PBE0": 0.005, "r²SCAN": 0.005, "PBEsol": 0.009, "PBEsol on the mesh": 0.009}, "spin_in_its_sphere_in_HSE06": {"s": 0.002, "p": 0.001, "d": 0.002}, "isotropic_a_MHz": {"HSE06": 12.4, "DD-PBE0": 13.0, "r²SCAN": 14.3, "PBEsol": 16.2, "PBEsol on the mesh": 16.6}, "axial_b_MHz": {"HSE06": 0.98, "DD-PBE0": 1.02, "r²SCAN": 1.05, "PBEsol": 1.22, "PBEsol on the mesh": 1.22}, "principal_values_in_HSE06_MHz": [14.4, 11.8, 11.2], "axis_of_b_in_HSE06": "0.28 0.16 0.95", "quadrupole_coupling_eQVzz/h_MHz": {"HSE06": 18.8, "DD-PBE0": 18.6, "r²SCAN": 18.2, "PBEsol": 17.8, "PBEsol on the mesh": 17.8}, "η_in_HSE06": 0.83}, {"nucleus": "⁶⁹Ga", "count": 2, "place_Å": "1.68 -0.98 -2.92", "from_the_nearest_atom_with_the_most_spin_Å": 2.72, "neighbours": "4 N at 1.91 to 1.99 Å and 1 Mn at 2.72 Å", "spin_on_each_atom": {"HSE06": 0.005, "DD-PBE0": 0.006, "r²SCAN": 0.006, "PBEsol": 0.011, "PBEsol on the mesh": 0.011}, "spin_in_its_sphere_in_HSE06": {"s": 0.001, "d": 0.004}, "isotropic_a_MHz": {"HSE06": 7.81, "DD-PBE0": 8.55, "r²SCAN": 9.4, "PBEsol": 12.5, "PBEsol on the mesh": 12.4}, "axial_b_MHz": {"HSE06": 0.97, "DD-PBE0": 1.02, "r²SCAN": 1.05, "PBEsol": 1.24, "PBEsol on the mesh": 1.25}, "principal_values_in_HSE06_MHz": [9.76, 7.31, 6.37], "axis_of_b_in_HSE06": "-0.14 0.10 0.98", "quadrupole_coupling_eQVzz/h_MHz": {"HSE06": -20.7, "DD-PBE0": -20.5, "r²SCAN": -20.1, "PBEsol": -19.9, "PBEsol on the mesh": -20.0}, "η_in_HSE06": 0.86}, {"nucleus": "¹⁴N", "count": 1, "place_Å": "0.02 0.01 -3.39", "from_the_nearest_atom_with_the_most_spin_Å": 2.43, "neighbours": "4 Ga at 1.98 to 2.02 Å and 1 Mn at 2.43 Å", "spin_on_each_atom": {"HSE06": 0.067, "DD-PBE0": 0.071, "r²SCAN": 0.076, "PBEsol": 0.087, "PBEsol on the mesh": 0.086}, "spin_in_its_sphere_in_HSE06": {"s": 0.009, "p": 0.042}, "isotropic_a_MHz": {"HSE06": 6.5, "DD-PBE0": 6.72, "r²SCAN": 8.01, "PBEsol": 7.64, "PBEsol on the mesh": 7.23}, "core's_part_of_a_in_HSE06_MHz": -0.7, "axial_b_MHz": {"HSE06": 0.89, "DD-PBE0": 0.91, "r²SCAN": 0.97, "PBEsol": 0.97, "PBEsol on the mesh": 0.98}, "principal_values_in_HSE06_MHz": [8.28, 5.81, 5.42], "axis_of_b_in_HSE06": "0.00 0.00 1.00", "quadrupole_coupling_eQVzz/h_MHz": {"HSE06": 0.37, "DD-PBE0": 0.39, "r²SCAN": 0.41, "PBEsol": 0.47, "PBEsol on the mesh": 0.47}, "η_in_HSE06": 0.05}], "agreement_between_methods": {"about": "Each is against HSE06. The overlap is 1 − Σ|s − s′|/Σ(|s| + |s′|) over all atoms, and is 1 where their spins are the same. The counts and the mean are over the shells above that have a principal value of 5 MHz or more in HSE06, and the mean is of the changes' sizes, in the principal value whose axis lies nearest to that of HSE06's largest.", "DD-PBE0": {"overlap_of_the_atoms'_spins": 0.98, "shells_with_the_same_sign_of_a": "8 of 8", "same_strongest_shell": true, "mean_change_in_the_largest_principal_value_percent": 5}, "r²SCAN": {"overlap_of_the_atoms'_spins": 0.97, "shells_with_the_same_sign_of_a": "8 of 8", "same_strongest_shell": true, "mean_change_in_the_largest_principal_value_percent": 22}, "PBEsol": {"overlap_of_the_atoms'_spins": 0.92, "shells_with_the_same_sign_of_a": "8 of 8", "same_strongest_shell": true, "mean_change_in_the_largest_principal_value_percent": 30}}, "host_crystal": {"space_group": "P6_3mc", "primitive_cell_Å": ["3.1839 0.0000 0.0000", "-1.5920 2.7574 0.0000", "0.0000 0.0000 5.1846"], "supercell_matrix": [[3, -1, 1], [-2, -3, 2], [1, -2, -2]], "nearest_image_Å": 12.6}, "run_times": ["a rough start in PBEsol or PBEsol+U, an HSE06 relaxation, and the couplings in HSE06 and then in the three other methods, and in PBEsol on a mesh, in VASP (157 atoms): 8,847 s on 32 vCPUs (AMD EPYC)."]}